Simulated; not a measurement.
{"formula": "TaFe2Al5", "space_group": "I4/mmm", "property": "altermagnetism and spin splitting", "method": {"name": "r²SCAN", "program": "dft", "known_error": "Its classing of a given order agreed with a second analysis for all 137 antiferromagnets in our tests, so it is as sure as the calculated order and structure."}, "notes": ["In the calculated order, spins are opposed in half of the Fe–Fe pairs at 2.75 Å and in all at 3.89 Å. The real crystal's pattern can be another.", "The values leave out spin–orbit coupling.", "The remaining notes are on the crystal's structure and ground state.", "r²SCAN puts the magnetic metals Cr, Fe and Co too low in energy beside many of their compounds, so one that has been made can seem unstable, most of all where that element is among its competing phases.", "r²SCAN can give a metal moments that are too large, or that the real one lacks, and can choose the wrong order."], "caution": "The crystal's structure or ground state is in some doubt; see the notes after the results.", "values": {"is_altermagnet": false, "largest_spin_moment_within_a_sphere_μB": 2.12}, "structure": {"cell": {"a": 3.885, "c": 14.912}, "sites": [["Ta", "2a", 0, 0, 0], ["Fe", "4e", 0, 0, 0.247], ["Al", "2b", 0, 0, 0.5], ["Al", "8g", 0, 0.5, 0.1403]], "relaxed_in": "r²SCAN", "starting_structure": "a calculated one from the Alexandria database"}, "ground_state": {"method": "r²SCAN", "program": "dft", "energy_above_hull_meV_per_atom": 60, "magnetic_order": "antiferromagnetic", "kind_of_order_is_decided_in_this_method": false}, "notes_on_the_results": {"notes": ["It isn't an altermagnet, since a translation takes one spin's atoms to the other's, which makes the two spins' bands the same at every k-point. None of the orders that were searched is one.", "The remaining notes are on the crystal's structure and ground state.", "The magnetic order is undecided, since the lowest states are too close to rank with confidence.", "In its magnetic order, a distortion strains the crystal by up to 1.2%, which is averaged out in the structure that is given."]}}